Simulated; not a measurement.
{"formula": "NaSb", "space_group": "P2_1/c", "property": "relaxed structure and ground state", "method": {"name": "LDA", "program": "dft", "in_general": "The crystal is relaxed with density functional theory in a plane-wave PAW code, using LDA, the local density approximation, with spin. DFT starts from a learned potential's guess (PET-MAD or PET-OMat) where that lies near the starting structure, and from the starting structure too where the guess goes far. A few collinear magnetic orders are tried wherever a moment survives, and the relaxation keeps the starting symmetry unless such an order lowers it. All this is at 0 K, for perfectly ordered crystals, without zero-point energy, spin–orbit coupling, a Hubbard U or long-range dispersion forces.", "caveats": ["Its PAW files were made for PBE, and in tests two programs' LDA formation energies typically differed by 0.01 eV per atom, and by 0.02 in oxides."]}, "values": {"volume_Å3_per_atom": 27.64, "density_g_per_cm3": 4.35, "formation_energy_eV_per_atom": -0.335, "band_gap_eV": 0.37, "least_direct_gap_eV": 0.57, "magnetic_order": "none"}, "structure": {"cell": {"a": 6.605, "b": 6.209, "c": 12.152, "beta": 117.47}, "sites": [["Na", "4e", 0.231, 0.0973, 0.3253], ["Na", "4e", 0.2322, 0.6618, 0.5407], ["Sb", "4e", 0.2847, 0.16, 0.6004], ["Sb", "4e", 0.3049, 0.5959, 0.2984]], "relaxed_in": "LDA", "starting_structure": "a measured one from the Crystallography Open Database", "before_relaxation": {"space_group": "P2_1/c", "cell": {"a": 6.8, "b": 6.34, "c": 12.48, "beta": 117.6}, "sites": [["Na", "4e", 0.2108, 0.1108, 0.3251], ["Na", "4e", 0.2179, 0.6725, 0.5409], ["Sb", "4e", 0.2932, 0.1599, 0.6051], ["Sb", "4e", 0.3076, 0.6006, 0.2954]]}}, "measured": ["Measured at an unlisted temperature: a = 6.800 Å, b = 6.340 Å, c = 12.480 Å and β = 117.60° (Wyckoff, Crystal Structures, volume 1, 1963; COD 9008950). The relaxed volume is 7.3% smaller. In the measured cell, the relaxed fractional coordinates put every atom within 0.17 Å of its measured place."], "notes_on_the_results": {"notes": ["Relaxed NaSb: space group P2_1/c, 16 atoms in the primitive cell, 27.64 Å³ per atom, 4.35 g/cm³", "Neighbours: Na1 has 6 Sb at 3.14 to 3.31 Å and 3 Na (1 at 3.48, 1 at 3.76 and 1 at 3.82 Å). Na2 has 6 Sb at 3.16 to 3.30 Å and 4 Na at 3.41 to 3.82 Å. Sb1 has 2 Sb at 2.83 and 2.84 Å (106° apart) and 6 Na at 3.16 to 3.31 Å. Sb2 has 2 Sb at 2.83 and 2.84 Å (109° apart) and 6 Na at 3.14 to 3.30 Å.", "Formation energy: −0.335 eV per atom, from bcc Na (space group Im-3m) and rhombohedral Sb (space group R-3m).", "Magnetism: no moments survive from a start with parallel spins.", "Band gap (LDA): 0.37 eV, indirect, from a point near k = (0.5, 0.4, 0) to a point near k = (0.28, 0.01, −0.04). The least direct gap is 0.57 eV, at a point near k = (0.5, 0.4, 0). Here k is in the reciprocal axes of the conventional cell."]}, "run_times": {"this_calculation": ["LDA single point, 2 runs (16 atoms): 30 s (90 k-points) and 40 s (24 k-points, spin-polarised) on 4 vCPUs (AMD EPYC).", "LDA relaxation (16 atoms, 48 k-points, 6 steps): 7 s on 16 vCPUs (AMD EPYC).", "LDA single point with band energies, 3 runs (16 atoms, 60 k-points): from 7 s (bands at 68 k-points) to 34 s (bands at 122 k-points) on 16 vCPUs, summing to 56 s.", "Together these used 21 vCPU-minutes."]}}